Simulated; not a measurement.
{"fragment": "Si2H6", "formula": "Si2H6", "covered_by": "Si*, 14 in the cell, or 13.4 a nm²", "face": "δ-Ni₂Si(100)", "about": "Part of a network of reactions for the thermal atomic layer deposition of Ni2Si on itself. The slab was cut from the crystal at rev-vdW-DF2's lattice (a = 5.016, b = 3.715, c = 7.040 Å), and is 6.9 Å thick, with its lowest 44% of atoms held and Ni outermost. In rev-vdW-DF2 it had the lowest surface energy, by only 1 to 3%, of 57 endings of 9 low-index faces that aren't polar, each in its smallest cell, at chemical potentials midway between those of the film's equilibria with its two neighbouring solids. In rev-vdW-DF2's tests of this slab with Cl, CO and an adatom, a finer k-mesh than the energies' moved an energy of adsorption by up to 0.007 eV (0.5%), a wider cell (where the site was the same) by 0.009 eV (0.7%), and more held layers by 0.07 eV (5.0%), where the percentages are of those energies' mean size. The film is taken to be this form of the crystal, though it may grow in another, or be amorphous.", "method": "Plane-wave PAW DFT in our DFT code. rev-vdW-DF2 made the structures and vibrations, from starts that learned potentials proposed, and r²SCAN+rVV10, optB88-vdW and RPBE are single points on those structures. optB88-vdW is close kin to rev-vdW-DF2, so their agreement shows little. RPBE has no dispersion, so it binds large fragments too weakly, to the slab and to each other. A star marks what is adsorbed. Energies are electronic, with no zero-point energy unless they say so. PET-MAD ran with D3 dispersion. The slab is Ni48Si24, with its lowest 32 atoms held, in a cell of 1.05 nm² by 27.5 Å, with a dipole correction. Its k-mesh is 2×2 shifted for structures and 3×3 for energies, which are extrapolated from a Gaussian smearing of 0.2 eV. Each energy had a search for lower electronic states. rev-vdW-DF2's also tested for a magnet, and the other methods have spin only where it found one. In a bond or a structure the slab's atoms are marked (s) and the layer's (l), and z is from the slab's highest atom under the layer alone. Atoms count as bonded within 1.22 times the sum of their covalent radii plus 0.1 Å, and hollows of different stacking aren't told apart. Wavenumbers are with the slab held still, so by the reduced mass the stretch of a bond to one of its atoms is too low, by up to about half where that atom is much the lighter. The layer is held still too, so the stretch of a heavy atom's bond to one of its light atoms can be several times too low. The layer serves as the surface. Its atoms stay near their places in the lowest arrangement found in which all touch the slab, and none of the slab's moves by over about 1.8 Å. Each energy is taken against that layer alone. Whatever the equation names is added to the whole layer. Whether such a layer would form, or last at a process's temperature, isn't tested here.", "the_layer_alone_in_rev-vdW-DF2": {"copies_by_their_bonds": {"Si to 2 Ni": 4, "Si to 3 Ni and 2 Si": 4, "Si to 2 Ni and 1 Si": 2, "Si to 3 Ni and 1 Si": 2, "Si to 1 Ni": 2}, "contacts_of_bonding_length_between_copies": {"Si–Si": 18}}, "known_errors": ["Against 9 binding energies of H, O and small molecules on Ru, Rh and Ir, derived from measurements, the mean absolute error was 0.33 eV (29% of the mean size) in rev-vdW-DF2, 0.49 (43%) in r²SCAN+rVV10, 0.33 (29%) in optB88-vdW and 0.29 (25%) in RPBE. In rev-vdW-DF2, all of them were too strong. RPBE's error is mostly that of NH₃ and two alkanes, which it binds too weakly or not at all. In rev-vdW-DF2, 7 differences between them of over 0.2 eV (0.61 on average) were 25% off, and 100% had the right sign. So rev-vdW-DF2 missed our pass mark (0.2 eV and 25%, with differences under 50% off and 85% right in sign). Trends between faces are barely tested. No measured case had a halogen, a precursor or a large ligand, or was on Mo or a compound.", "That check is of clean faces. Among spectators only two values were checked, water's binding among O on Ru and CO's barrier to burning among O on Rh (with 0.44 of a layer, against the measured 0.5), and the mean absolute error was 0.18 eV (20% of the mean size) in rev-vdW-DF2, 0.33 (37%) in r²SCAN+rVV10, 0.18 (21%) in optB88-vdW and 0.27 (30%) in RPBE. These are too few for a pass.", "A lower arrangement may exist. A fragment that is no step's reactant has seldom had such a start.", "Of 161 random states and tops on covered faces, a search twice as long from another seed found one lower by over 0.1 eV for 29 (18%), by 1.12 eV at most, and only a higher one for 25. It found one for 1 of the 2 that had none.", "In 14 random cases with no spin in the narrower cells, VASP's r²SCAN+rVV10 gave the saddles' heights over their two ends within 0.008 eV of this program's on average (1.0% of their mean size), and 0.04 eV at worst."], "search": "The learned potential PET-MAD relaxed 40 starts, and then 16 changes to the lowest. The starts brought the free molecule down onto the layer, so a lower form may lie behind a barrier. Another learned potential relaxed the lowest again, with more starts. DFT relaxed 5 of the proposed structures.", "reaction": "Si2H6(g) → Si2H6*", "its_energy_eV": {"covered": {"rev-vdW-DF2": -0.45, "r²SCAN+rVV10": -0.44, "optB88-vdW": -0.53, "RPBE": 0.25, "range": "0.78 eV, 187% of their mean size (0.09 eV without RPBE)", "signs": "differ, but only by RPBE's"}, "clean": {"rev-vdW-DF2": -3.0, "r²SCAN+rVV10": -3.45, "optB88-vdW": -2.71, "RPBE": -2.06}}, "rise_from_the_clean_face_eV": {"rev-vdW-DF2": 2.55, "r²SCAN+rVV10": 3.01, "optB88-vdW": 2.18, "RPBE": 2.31, "range": "0.83 eV, 33% of their mean size (0.83 eV without RPBE)", "signs": "agree"}, "in_rev-vdW-DF2": {"bonded": "no bond to the slab", "bonded_on_the_clean_face": "Si to 2 Ni (×2); H to 1 Ni (×4)", "bonds_to_the_slab_Å": "none, and the nearest contact is 2.98 Å", "own_bonds_Å": {"Si1–H2": 1.5, "Si1–H3": 1.49, "Si1–H4": 1.49, "Si1–Si5": 2.35, "Si5–H6": 1.5, "Si5–H7": 1.5, "Si5–H8": 1.5}, "bader_charge_e": -0.03, "bader_charges_e": {"Si1": 1.96, "H2": -0.66, "H3": -0.65, "H4": -0.64, "Si5": 1.91, "H6": -0.65, "H7": -0.64, "H8": -0.66}, "work_function_eV": {"the_layer_alone": 4.92, "with_it": 4.8}, "wavenumbers_cm-1": "34 42 57 66 78 131 168 363 368 416 596 601 796 877 895 900 914 916 2108 2132 2139 2147 2153 2159", "structure_Å": "Si1 0.00 0.00 4.86; H2 1.08 -0.55 3.98; H3 -1.19 -0.89 4.77; H4 0.50 0.00 6.27; Si5 -0.56 2.19 4.23; H6 0.59 3.12 4.45; H7 -1.74 2.68 5.00; H8 -0.91 2.25 2.77"}, "notes": ["Si2H6* is bound differently on the clean face (Si to 2 Ni (×2); H to 1 Ni (×4)), so the two faces' values are of unlike states."], "doubts": ["Some of these results are doubtful; see the notes after them."], "notes_on_the_results": {"doubts": ["On PET-MAD 20 of 40 starts of Si2H6* on the clean face broke up, so it may split as it lands. Its state is only the lowest that stayed whole."]}, "run_times": ["a search for a fragment's layers with the learned potential PET-MAD (97 atoms): 3,870 s on 16 vCPUs (AMD EPYC).", "anneals by molecular dynamics, and relaxations with a learned potential, and not DFT (86 atoms): 100 s on one shared H100.", "relaxations with a learned potential, and not DFT, 2 runs (86 to 94 atoms): 1 to 15 s each on one shared H100.", "rev-vdW-DF2 relaxation of a slab in our DFT code, 9 runs (86 to 94 atoms): 56 to 210 s each on 16 vCPUs (AMD EPYC).", "rev-vdW-DF2 single point on a slab in our DFT code, with a search for lower electronic states, 4 runs (86 to 94 atoms): 29 to 923 s each on 16 vCPUs (AMD EPYC, Intel Xeon).", "a search for a fragment's poses with the learned potential PET-MAD (94 atoms): 346 s on 16 vCPUs (AMD EPYC).", "r²SCAN+rVV10 single point on a slab in our DFT code, with a search for lower electronic states, 2 runs (86 to 94 atoms): 220 to 289 s each on 16 vCPUs (AMD EPYC, Intel Xeon).", "optB88-vdW single point on a slab in our DFT code, with a search for lower electronic states, 2 runs (86 to 94 atoms): 64 to 109 s each on 16 vCPUs (Intel Xeon).", "RPBE single point on a slab in our DFT code, with a search for lower electronic states, 2 runs (86 to 94 atoms): 36 to 68 s each on 16 vCPUs (AMD EPYC, Intel Xeon).", "rev-vdW-DF2 force constants of an adsorbate by finite differences in our DFT code, 2 runs (94 atoms): 296 to 324 s each on 16 vCPUs (AMD EPYC)."]}